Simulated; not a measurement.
{"material": "amorphous Zr₅₁Ti₄₉ oxide", "nominal_atomic_percent": {"O": 66.67, "Ti": 16.33, "Zr": 17.0}, "how_its_cells_were_made": "The learned potential PET-MAD-S 1.6 cooled 6 melts of about 100 atoms (starting temperature 3400 to 4100 K) at 76 to 90 K/ps, with its pressure corrected to DFT's, to 45% of their starting temperature, and then to 300 K in a few ps. VASP, in r²SCAN+rVV10 without spin, then relaxed each glass's atoms and volume at 0 K. Springs kept the hot anions from pairing. So fast a quench leaves more disorder than a real glass has, and the composition may really crystallise or unmix.", "cell": "Number 4 of 6. One cell's values scatter about the glass's.", "atoms_in_the_cell": {"O": 66, "Ti": 16, "Zr": 17}, "structure": {"method": "A learned potential's quench, last relaxed in r²SCAN+rVV10 by our DFT code.", "cubic_cell_side_angstrom": 10.525, "positions_angstrom": {"O": [[10.13, 9.43, 2.22], [2.34, 10.47, 2.79], [4.58, 2.52, 1.07], [6.69, 5.13, 7.1], [3.48, 1.95, 3.97], [1.95, 2.06, 1.49], [10.38, 4.08, 1.46], [0.72, 7.32, 9.76], [7.32, 2.71, 7.93], [3.37, 8.49, 4.27], [4.92, 3.1, 6.09], [8.63, 5.82, 9.68], [9.45, 5.31, 4.26], [5.12, 6.99, 7.8], [10.15, 1.3, 2.94], [6.56, 3.36, 2.55], [8.08, 7.66, 8.02], [3.75, 0.18, 6.53], [1.66, 6.75, 1.6], [6.51, 4.8, 4.62], [3.64, 5.92, 5.99], [2.49, 7.87, 7.38], [6.84, 0.08, 10.41], [10.1, 3.7, 9.56], [4.04, 4.57, 8.1], [4.79, 10.5, 4.29], [2.25, 3.01, 6.73], [4.87, 0.12, 1.6], [9.45, 4.92, 7.11], [7.81, 6.71, 5.5], [3.53, 7.87, 9.71], [7.11, 0.96, 2.98], [1.33, 1.07, 5.14], [9.01, 8.53, 0.07], [10.12, 2.31, 6.66], [9.56, 6.7, 1.73], [5.96, 4.57, 9.63], [6.02, 9.71, 8.1], [5.88, 8.54, 5.44], [9.18, 0.81, 5.14], [2.05, 2.88, 9.4], [7.25, 5.7, 1.49], [8.71, 0.24, 7.69], [4.76, 2.3, 8.86], [4.46, 4.1, 3.64], [5.42, 6.77, 3.61], [6.63, 0.98, 5.87], [1.44, 9.31, 5.5], [8.03, 3.03, 5.2], [9.06, 9.05, 4.98], [7.34, 8.64, 2.56], [0.48, 7.35, 3.8], [7.92, 2.96, 0.38], [1.37, 9.45, 0.45], [6.54, 7.89, 10.27], [10.44, 1.16, 0.24], [1.01, 3.59, 4.11], [4.41, 8.19, 1.47], [10.41, 8.9, 8.06], [3.47, 10.46, 9.39], [1.38, 5.57, 7.77], [2.84, 5.57, 9.95], [1.37, 0.39, 7.95], [0.06, 7.12, 6.23], [2.25, 5.65, 4.05], [4.43, 5.37, 1.32]], "Ti": [[9.48, 7.31, 4.84], [3.31, 6.32, 8.16], [8.79, 4.47, 0.44], [5.67, 3.56, 7.73], [8.26, 4.88, 5.66], [5.54, 10.1, 6.36], [2.87, 10.37, 4.69], [0.68, 2.75, 0.23], [0.03, 2.12, 4.62], [3.5, 1.4, 2.26], [0.77, 0.28, 1.7], [3.31, 6.79, 0.81], [5.76, 5.12, 2.73], [7.85, 7.47, 1.23], [0.21, 7.96, 0.9], [8.2, 1.77, 6.72]], "Zr": [[4.96, 9.47, 10.34], [5.22, 8.82, 3.27], [6.51, 1.71, 1.17], [0.61, 3.75, 7.8], [5.68, 6.5, 5.72], [6.12, 2.65, 4.41], [6.71, 6.31, 8.89], [10.03, 6.8, 8.19], [3.1, 1.53, 7.95], [1.85, 9.11, 8.95], [4.08, 3.96, 10.15], [7.96, 9.45, 9.01], [8.71, 10.3, 3.43], [0.53, 5.42, 2.99], [10.52, 10.34, 6.53], [2.06, 7.32, 5.32], [3.01, 3.96, 4.98]]}}, "density": {"method": "The volume that VASP's r²SCAN+rVV10 gave after the learned potential's quench.", "known_error": "It was 4% from the measured density (root mean square) in 45 oxide glasses and dense films.", "g_per_cm3": 4.8}, "thermal_conductivity": {"method": "Calculated by the harmonic theory of Allen and Feldman, in r²SCAN+rVV10 without spin, by our plane-wave PAW DFT code. That relaxed the cell's atoms again at its volume, to 0.003 eV/Å, and found its force constants by perturbation theory, at 500 eV and Γ. They were interpolated to 4×4×4 wavevectors, with the long-ranged forces of the Born charges. A mode's diffusivity sums its couplings to the others by the heat flux, and we gave that sum's delta function a Gaussian's standard deviation of 1.2 meV, which is four spacings of the lower half of the modes. The modes have Bose–Einstein statistics, and the structure is frozen at every temperature. Anharmonicity, the long free paths of sound waves, any electrons' heat and a film's interfaces are left out.", "known_error": "It usually reads low, and it failed its check on films. For about 55 bulk oxide glasses at room temperature, it gave a median 0.8 of the measured value, and 0.65 to 1.1 for eight in ten. About a quarter of those were measured as diffusivities, which we multiplied by our own heat capacities. For 19 oxide and nitride films the median was 0.8 too, but that range was 0.5 to 1.6, and it predicted the changes between one laboratory's films no better than assuming none. In–Zn and In–Ga–Zn oxides read 0.45 to 0.75, and no oxide of Hf or Zr could be checked. Other temperatures are nearly unchecked, and the cold values can be much lower still, as Si₃N₄'s was at 100 K.", "at_300_k_w_per_m_k": 1.12, "along_x_y_and_z_at_300_k_w_per_m_k": [1.13, 1.21, 1.04], "by_temperature_w_per_m_k": {"100 K": 0.508, "150 K": 0.746, "200 K": 0.917, "250 K": 1.04, "300 K": 1.12, "400 K": 1.23, "500 K": 1.29, "600 K": 1.33}}, "dielectric_response": {"method": "Perturbation theory in r²SCAN+rVV10 by our DFT code, on a shifted 2×2×2 mesh, with the ions' part from the harmonic modes at Γ. One soft mode can dominate that part in a cell.", "known_error": "These weren't themselves checked against measurements. In 356 oxide cells both constants were a median 2% above those of a method in VASP, whose static constant erred by about 25% against measured oxides. That one was 1.6 to 1.8 times too high for five of nine films with much La or Zr, and only 0.4 to 0.6 of the four highest measured constants, those of Nb₂O₅, SrTa₂O₆, LaLuO₃ and a bismuth borate.", "electronic_dielectric_constant": 5.18, "static_dielectric_constant": 26.5, "mean_born_charges_e": {"O": -2.62, "Ti": 5.07, "Zr": 5.42}}, "run_times": ["r²SCAN+rVV10 relaxation, perturbation theory with a field and Allen–Feldman sums in our DFT code (99 atoms): 525 s on 16 vCPUs (AMD EPYC)."]}